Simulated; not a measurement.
{"formula": "Y2Mo2O7", "space_group": "I4_1/a", "property": "electronic permittivity and Born charges", "method": {"name": "HSE06 perturbation theory, with the ions held, on the structure from r²SCAN+U (U = 2.7 eV on Mo), in its magnetic order", "program": "dft", "known_error": "In our tests of HSE06 on 15 magnetic insulators, beside four in which it gave no value or didn't finish, the electronic permittivity was typically 6% from the measured one, and no crystal's mean error was much over 10%, except in two compounds of Eu, whose values were 20 and 51% too high, but no tested crystal had a moment on a 4d or 5d metal."}, "notes": ["The indices and the reflectance, at normal incidence, hold well below the gap and above the vibrations, and the polarisability is by Clausius and Mossotti's relation. A single permittivity is a mean over directions, and the single index and the reflectance follow from the mean electronic permittivity. The principal indices are listed lowest first, and the birefringence is their spread.", "Tensors have x along a and y in the plane of a and b, and a Born tensor is that of the atom at its site's listed position, with a row for each direction of the field. An element's sites are numbered in the structure's order.", "The structure's stability wasn't tested in HSE06.", "The remaining notes are on the crystal's structure and ground state.", "The gap in r²SCAN+U may be too narrow, but a U on Mo or W can also open a gap in a crystal that is really a metal.", "r²SCAN+U can choose the wrong magnetic order, or give one to a crystal that really has none.", "With a U, an order of the d orbitals can distort a crystal far more than it really does."], "caution": "Some of these results are doubtful; see the notes after them.", "structure": {"origin_choice": 2, "cell": {"a": 7.288, "c": 10.278}, "sites": [["Y", "8c", 0, 0, 0], ["Mo", "8d", 0, 0, 0.5], ["O", "4a", 0, 0.25, 0.125], ["O", "8e", 0, 0.25, 0.413], ["O", "16f", 0.2102, 0.0337, 0.6334]], "relaxed_in": "r²SCAN+U (U = 2.7 eV on Mo)", "starting_structure": "a measured one from the Crystallography Open Database"}, "values": {"electronic_permittivity": 5.74, "refractive_index": 2.4, "principal_refractive_indices": [2.394, 2.394, 2.402], "birefringence": 0.008, "reflectance_below_the_gap": 0.169, "electronic_polarisability_Å3_per_formula_unit": 20.0, "electronic_permittivity_tensor": [[5.73, 0, 0], [0, 5.73, 0], [0, 0, 5.77]], "born_charges_e": [{"site": "Y", "mean": 3.9, "tensor": [[3.94, 0.05, -0.2], [-0.16, 3.89, 0.01], [0.21, 0.02, 3.89]]}, {"site": "Mo", "mean": 5.49, "tensor": [[5.85, -0.38, -0.82], [-0.29, 5.28, -0.96], [-1.11, -0.8, 5.34]]}, {"site": "O1", "mean": -2.61, "tensor": [[-2.61, -0.05, 0], [0.05, -2.61, 0], [0, 0, -2.59]]}, {"site": "O2", "mean": -2.71, "tensor": [[-1.7, 0.13, 0], [-0.42, -4.36, 0], [0, 0, -2.07]]}, {"site": "O3", "mean": -2.69, "tensor": [[-2.25, -0.55, -0.7], [-0.24, -2.89, -1.02], [-0.5, -1.16, -2.93]]}]}, "ground_state": {"method": "r²SCAN+U", "program": "dft", "energy_above_hull_meV_per_atom": 0, "magnetic_order": "ferromagnetic"}, "notes_on_the_results": {"notes": ["Where the gap without exact exchange is narrow or closed, as it is here, HSE06's electronic permittivity can be far off.", "The remaining notes are on the crystal's structure and ground state.", "The crystal's relaxation began in space group Fd-3m with 22 atoms in the primitive cell, and didn't keep that symmetry."]}, "run_times": {"this_property": ["HSE06 single point (22 atoms, 3×3×3 k-mesh, spin-polarised): 64 s on 16 vCPUs (AMD EPYC).", "HSE06 DFPT permittivity and Born charges with their ground state (22 atoms, 3×3×3 k-mesh, spin-polarised): 37 min on 16 vCPUs (Intel Xeon).", "Together these used 10 vCPU-hours."]}}